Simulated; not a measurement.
{"formula": "Eu", "space_group": "Cmme", "property": "sound speeds, the Debye temperature, and rough estimates of the thermal conductivity", "method": {"name": "Christoffel's equation for sound, starting from the crystal as relaxed in r²SCAN+rVV10", "program": "dft", "run_in": "r²SCAN+rVV10", "by_quantity": ["Debye temperature, longitudinal speed of sound, transverse speed of sound: r²SCAN+rVV10, from the elastic constants"], "in_general": "The elastic constants, from strained cells in the ground state's own method, give the speeds and the Debye temperature. Cahill's model gives the conductivity of a glass, and Slack's formula a rough one for the crystal, with no scattering calculated and the anharmonicity guessed from Poisson's ratio. In our test on 51 measured crystals, with r²SCAN's elastic constants, Slack's was typically off by a factor of 2.6, either way. The ground state's own program gives the stresses. Our own scripts fit the elastic constants to them, and apply the published formulas."}, "structure": {"cell": {"a": 4.519, "b": 6.086, "c": 6.066}, "sites": [["Eu", "4g", 0, 0.25, 0.2349]], "relaxed_in": "r²SCAN+rVV10", "starting_structure": "a measured one from the Crystallography Open Database"}, "values": {"longitudinal_sound_speed_of_a_polycrystal_in_km/s": 2.21, "shear_sound_speed_of_a_polycrystal_in_km/s": 1.28, "Debye_mean_of_the_sound_speeds_in_km/s": 1.38, "highest_sound_speed_in_any_direction_in_km/s": 2.57, "lowest_sound_speed_in_any_direction_in_km/s": 0.81, "acoustic_impedance_of_a_polycrystal_in_MRayl": 13.3, "Debye_temperature_from_the_elastic_constants_in_K": 118, "least_lattice_thermal_conductivity_at_300_K_by_Cahill's_model_in_W/(m_K)": 0.22, "lattice_thermal_conductivity_at_300_K_by_Slack's_formula_in_W/(m_K)": null}, "notes_on_the_results": {"notes": ["Sound, from the elastic constants by the DFT code's r²SCAN+rVV10: in a polycrystal 2.21 km/s lengthwise and 1.28 in shear, from a bulk modulus of 16.2 GPa, a shear modulus of 10.0 GPa and a density of 6.05 g/cm³. Its acoustic impedance is 13.3 MRayl.", "The three waves' speeds in km/s are 1.78, 1.75 and 1.66 along a; 2.36, 1.66 and 1.01 along b; 2.40, 1.75 and 1.01 along c. Over all directions they range from 0.81 to 2.57.", "Debye temperature: 118 K, from a mean speed of 1.38 km/s, which is over the single crystal's directions and weights the slowest waves most.", "Cahill's model gives 0.22 W/(m K) at 300 K for the conductivity that its lattice would have as a glass, which is roughly the least that it could have.", "In r²SCAN+rVV10 it is a metal, whose electrons carry and scatter heat, so Slack's estimate is left out."]}, "run_times": {"this_calculation": ["r²SCAN+rVV10 relaxation in a fixed cell for the elastic constants, 7 runs (4 atoms, 2,166 k-points, spin-polarised): from 65 s (1 step) to 4.1 min (5 steps) on 16 vCPUs (AMD EPYC), summing to 17 min."]}}